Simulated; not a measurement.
{"material": "amorphous SiO₂/largely crystalline HfO₂ with an oxide layer of 75% Dy and 25% Ta", "family": "dipole layers between amorphous silica and largely crystalline hafnia", "design": {"dopant": "Dy", "codopant": "Ta", "share": 25}, "added_cations_1e14_per_cm2": {"Dy": 5.44, "Ta": 1.81}, "method": "Learned potentials made this structure. NEP89 quenched the two films, and PET-MAD relaxed them, and then, with every mass set to 25 u, melted the middle of the stack at 5000 K, held it at 3200 K for 4.5 ps, cooled it to 1400 K in 9 ps and then to 100 K, and relaxed it. r²SCAN in our DFT code at 500 eV (PAW, Γ point, dipole correction) then relaxed it for up to 12 steps, towards 0.12 eV/Å. Atoms tagged 0 stayed where the potentials put them, and those tagged 2 moved as one body. The undoped stacks' and crystalline oxides' values were calculated beforehand in our DFT code, with the same PAW files. A threshold shift is the vacuum step of a blank, which is the same stack with a layer of HfO₂, less this stack's. The learned potential is poor for open 4f shells, so it melted Y in place of Dy, and only the DFT relaxation tells the two apart. There Dy is trivalent, with its 4f electrons held in the core, so their levels are left out of the gap.", "check_against_measurements": "This method missed its check: for six elements, differences between mean shifts were 0.32 V off, where 0.25 was allowed and predicting no change gives 0.44. That supports a large change's direction, and not its size. The other quantities are unchecked. Measured with Dy alone, in other stacks: about −0.25 V from a 1 nm cap, of which an unknown share reached the interface (Van Elshocht et al., Journal of Vacuum Science and Technology B 27, 209, 2009).", "limits": "There is no silicon channel, gate metal or fixed charge, and the layer was put at the interface by hand. The potentials have no explicit long-range electrostatics. PET-MAD's energies favour large dipoles more than r²SCAN's do, so it probably exaggerates differences between layers. The slab's free faces can set its gap. The melt's height is fixed by an assumed volume for each oxide, which the added thickness mostly repeats.", "note": "This is one small glass. Its step scatters from glass to glass by 0.6 to 1.2 V, depending on the layer, so only the mean of many is a prediction. A state's shares are as our DFT code divides it among the atoms, and another division would give other shares.", "caution": "Some of these results are doubtful; see the notes after them.", "zero_of_the_shifts": "The blank only adds HfO₂ to HfO₂, which should shift nothing, yet its vacuum step lies 0.26 ± 0.05 V from that of the stack with no layer, for an unknown cause. So the zero of these shifts is unsure by about that much, and those from the blank were mostly more negative than the measured ones.", "threshold_shift_of_all_cells_V": {"mean": -0.302, "standard_error": 0.072, "cells": 127, "mean_from_the_stack_with_no_layer": -0.039}, "r2SCAN": {"vacuum_step_hafnia_less_silica_eV": -1.123, "slab_gap_eV": 4.034, "highest_filled_state_shares": {"Si": 0.04, "O": 0.94, "Hf": 0.0, "Dy": 0.01, "Ta": 0.0}, "lowest_empty_state_shares": {"Si": 0.0, "O": 0.4, "Hf": 0.6, "Dy": 0.0, "Ta": 0.0}, "threshold_shift_V": -0.743, "largest_force_left_eV_per_angstrom": 1.003, "dopants": {"Dy": {"effective_coordination_number": 5.13, "oxygen_bond_angstrom": 2.224, "share_of_its_oxygens_on_Si": 0.55, "share_of_its_oxygens_on_Hf": 0.32}, "Ta": {"effective_coordination_number": 4.64, "oxygen_bond_angstrom": 1.929, "share_of_its_oxygens_on_Si": 0.3, "share_of_its_oxygens_on_Hf": 0.4}}, "Si_O_Si_bridges": 39, "oxygens_on_one_Si": 18, "O_O_bonds": 0}, "structure_from_the_learned_potentials": {"cell_angstrom": [10.5, 10.5, 29.0], "elements": "Si O O O O Si O Si O O O O O O O O Si O O O O Si Si O Si Si Si Si O O O O O O O O O Si O O O Si Si O O O Si O Si Si Si Si O O Si O O O O O O O Si Si O O Si Si O Si O O O O O O O Hf O O O O O O Hf Hf Hf Hf Hf Hf Hf O O Hf Hf Hf Hf Hf Hf Hf Hf Hf Hf O O O O O Hf O O O Hf O O Hf O O O O O O O O O O O O O Hf O O Hf O O O O O Hf O O O O O Dy Ta Dy O Dy O O Dy O O O O O O Ta O O O Dy O Dy O", "tags": "0000011001100101111111111000100010000001101111100111010010010100111111102211121211121211122221211111122122122111212211122212221222112222111221121111111111111111111111", "positions_angstrom": [[9.438, 1.567, 7.215], [3.667, 6.087, 7.374], [10.252, 8.343, 5.594], [7.912, 2.169, 7.368], [0.241, 3.894, 8.496], [9.298, 7.638, 13.822], [7.637, 1.82, 13.894], [0.986, 3.529, 7.123], [6.335, 0.138, 7.129], [9.621, 3.486, 13.267], [5.591, 9.686, 10.087], [3.45, 8.221, 8.898], [4.907, 9.695, 5.237], [1.531, 2.028, 10.4], [9.073, 8.654, 8.094], [2.566, 0.152, 15.046], [1.018, 4.78, 16.859], [6.387, 1.074, 11.727], [1.388, 5.833, 9.785], [3.334, 6.283, 11.656], [1.083, 5.178, 12.623], [6.18, 8.175, 10.4], [8.736, 2.85, 14.538], [1.369, 8.961, 12.422], [10.482, 5.156, 9.499], [6.342, 1.71, 7.484], [2.511, 9.424, 8.308], [1.383, 8.343, 5.798], [9.15, 8.922, 12.791], [2.467, 2.821, 7.245], [5.47, 8.047, 7.178], [5.261, 2.635, 6.668], [9.209, 6.168, 13.049], [9.355, 0.16, 6.434], [1.267, 4.969, 6.448], [10.402, 2.577, 6.359], [9.43, 6.233, 8.834], [3.481, 10.419, 5.649], [10.253, 1.352, 8.609], [1.712, 10.114, 9.506], [5.431, 6.935, 9.507], [2.72, 5.62, 6.128], [6.258, 2.062, 13.059], [9.744, 4.632, 10.882], [5.872, 1.664, 9.084], [5.919, 7.792, 11.938], [2.734, 2.217, 11.481], [7.583, 8.795, 5.849], [6.082, 9.27, 6.314], [5.452, 0.812, 10.428], [2.644, 4.971, 12.329], [9.177, 7.731, 9.406], [2.229, 6.995, 5.364], [10.249, 0.284, 11.163], [9.071, 9.065, 6.505], [2.196, 9.582, 5.079], [0.384, 0.119, 13.881], [1.453, 8.596, 7.404], [3.56, 4.339, 5.461], [7.728, 7.969, 10.095], [3.37, 10.364, 7.29], [10.351, 8.127, 10.38], [4.518, 7.212, 8.187], [3.714, 2.834, 6.148], [4.999, 1.455, 13.958], [0.87, 4.125, 15.427], [10.465, 9.86, 12.495], [9.997, 4.849, 12.472], [3.178, 3.775, 11.34], [0.601, 0.83, 9.899], [3.94, 1.235, 10.928], [3.457, 1.497, 5.218], [0.438, 9.77, 21.894], [3.942, 1.996, 22.103], [9.206, 0.655, 20.045], [2.285, 0.647, 19.872], [3.981, 0.73, 17.962], [7.441, 0.524, 23.483], [5.659, 0.634, 19.928], [7.437, 9.769, 21.896], [7.523, 0.906, 18.218], [7.483, 3.407, 18.304], [3.986, 3.328, 18.432], [5.689, 6.93, 23.914], [7.435, 4.761, 19.736], [3.94, 0.522, 23.482], [9.162, 2.015, 18.541], [7.433, 10.034, 19.789], [1.215, 1.976, 14.775], [2.189, 8.361, 22.379], [9.19, 3.114, 22.399], [9.188, 4.488, 23.868], [2.191, 1.674, 23.918], [9.177, 7.411, 18.632], [5.69, 8.36, 22.379], [0.497, 10.053, 19.769], [2.315, 2.047, 18.363], [5.766, 2.12, 18.487], [5.807, 7.451, 18.463], [3.876, 4.656, 19.866], [3.952, 9.924, 19.731], [7.439, 5.78, 23.493], [3.939, 5.781, 23.493], [9.145, 8.615, 20.277], [9.189, 6.929, 23.914], [5.688, 9.735, 23.846], [5.678, 6.414, 14.275], [2.187, 4.488, 23.868], [5.69, 3.112, 22.4], [0.229, 8.693, 18.265], [7.504, 8.631, 18.276], [2.14, 8.678, 20.212], [0.439, 5.78, 23.492], [5.758, 8.63, 20.262], [3.937, 4.52, 21.914], [0.44, 0.524, 23.482], [9.297, 3.354, 20.142], [5.765, 3.409, 20.269], [9.78, 2.013, 15.464], [0.438, 4.522, 21.912], [5.689, 4.488, 23.867], [7.44, 4.522, 21.913], [5.249, 6.504, 16.815], [0.44, 1.999, 22.103], [9.192, 9.733, 23.847], [2.188, 6.93, 23.912], [7.597, 6.137, 18.084], [3.94, 7.244, 22.097], [0.438, 7.243, 22.095], [9.19, 8.359, 22.379], [0.22, 7.829, 14.557], [9.267, 5.914, 20.018], [2.191, 3.112, 22.399], [9.19, 1.672, 23.921], [7.439, 7.243, 22.096], [7.441, 1.998, 22.104], [2.115, 3.334, 20.248], [5.571, 2.185, 16.489], [0.485, 4.75, 19.826], [5.692, 1.673, 23.921], [2.19, 9.735, 23.847], [2.207, 5.849, 19.75], [0.714, 3.613, 18.057], [3.935, 9.769, 21.894], [2.066, 7.474, 18.162], [1.902, 8.964, 14.459], [3.625, 6.3, 15.331], [5.549, 5.868, 19.694], [7.16, 5.83, 15.83], [0.094, 5.968, 17.698], [0.434, 1.051, 18.224], [5.356, 5.542, 12.353], [2.264, 8.002, 16.049], [8.03, 4.048, 15.314], [3.539, 8.217, 13.878], [7.99, 7.68, 14.807], [2.136, 2.102, 12.983], [4.048, 8.449, 18.352], [4.382, 0.967, 15.739], [5.254, 9.844, 15.712], [2.577, 2.174, 16.292], [2.488, 5.451, 17.046], [5.892, 8.571, 14.021], [6.102, 3.582, 12.604], [1.9, 7.644, 10.704], [3.514, 4.852, 13.687]]}, "structure_after_r2SCAN": {"cell_angstrom": [10.5, 10.5, 29.0], "elements": "Si O O O O Si O Si O O O O O O O O Si O O O O Si Si O Si Si Si Si O O O O O O O O O Si O O O Si Si O O O Si O Si Si Si Si O O Si O O O O O O O Si Si O O Si Si O Si O O O O O O O Hf O O O O O O Hf Hf Hf Hf Hf Hf Hf O O Hf Hf Hf Hf Hf Hf Hf Hf Hf Hf O O O O O Hf O O O Hf O O Hf O O O O O O O O O O O O O Hf O O Hf O O O O O Hf O O O O O Dy Ta Dy O Dy O O Dy O O O O O O Ta O O O Dy O Dy O", "tags": "0000011001100101111111111000100010000001101111100111010010010100111111102211121211121211122221211111122122122111212211122212221222112222111221121111111111111111111111", "positions_angstrom": [[9.438, 1.567, 7.215], [3.667, 6.087, 7.374], [10.252, 8.343, 5.594], [7.912, 2.169, 7.368], [0.241, 3.894, 8.496], [9.724, 7.566, 13.854], [7.935, 1.674, 13.608], [0.986, 3.529, 7.123], [6.335, 0.138, 7.129], [10.023, 3.345, 13.251], [5.728, 9.704, 9.853], [3.45, 8.221, 8.898], [4.907, 9.695, 5.237], [1.558, 1.966, 10.383], [9.073, 8.654, 8.094], [2.818, 0.12, 14.566], [1.529, 4.707, 16.509], [6.537, 1.046, 11.552], [1.446, 5.922, 9.677], [3.648, 6.114, 11.227], [1.474, 5.109, 12.469], [6.287, 8.231, 10.271], [8.931, 2.721, 14.397], [1.368, 9.194, 12.366], [10.55, 5.193, 9.471], [6.342, 1.71, 7.484], [2.511, 9.424, 8.308], [1.383, 8.343, 5.798], [9.28, 8.873, 12.885], [2.467, 2.821, 7.245], [5.47, 8.047, 7.178], [5.261, 2.635, 6.668], [9.646, 6.081, 13.148], [9.355, 0.16, 6.434], [1.267, 4.969, 6.448], [10.402, 2.577, 6.359], [9.43, 6.233, 8.834], [3.481, 10.419, 5.649], [10.253, 1.352, 8.609], [1.7, 10.103, 9.494], [5.539, 6.964, 9.444], [2.72, 5.62, 6.128], [6.563, 2.147, 12.789], [9.935, 4.644, 10.915], [5.873, 1.738, 9.052], [6.023, 7.974, 11.825], [2.874, 2.118, 11.322], [7.583, 8.795, 5.849], [6.082, 9.27, 6.314], [5.535, 0.775, 10.315], [3.027, 4.867, 12.046], [9.276, 7.739, 9.399], [2.229, 6.995, 5.364], [10.13, 0.276, 11.068], [9.071, 9.065, 6.505], [2.196, 9.582, 5.079], [0.184, 0.516, 13.732], [1.453, 8.596, 7.404], [3.56, 4.339, 5.461], [7.848, 7.964, 10.133], [3.37, 10.364, 7.29], [10.468, 8.088, 10.37], [4.518, 7.212, 8.187], [3.714, 2.834, 6.148], [5.214, 1.747, 13.648], [1.219, 4.0, 15.128], [10.46, 10.022, 12.482], [10.376, 4.751, 12.468], [3.414, 3.619, 11.074], [0.588, 0.804, 9.874], [3.999, 1.034, 10.825], [3.457, 1.497, 5.218], [1.007, 9.675, 21.501], [4.512, 1.901, 21.709], [9.747, 0.566, 19.508], [2.81, 0.553, 19.527], [4.449, 0.606, 17.553], [8.01, 0.429, 23.089], [6.195, 0.538, 19.514], [8.006, 9.675, 21.502], [8.009, 0.769, 17.749], [7.985, 3.298, 17.852], [4.539, 3.22, 18.027], [6.258, 6.836, 23.52], [8.026, 4.601, 19.359], [4.51, 0.428, 23.088], [9.648, 1.904, 17.87], [7.996, 9.96, 19.382], [1.445, 1.947, 14.567], [2.758, 8.266, 21.985], [9.759, 3.02, 22.005], [9.757, 4.394, 23.474], [2.76, 1.579, 23.525], [9.718, 7.317, 18.273], [6.259, 8.266, 21.985], [1.012, 9.985, 19.356], [2.843, 1.946, 18.027], [6.301, 2.006, 18.073], [6.354, 7.324, 18.206], [4.441, 4.539, 19.476], [4.483, 9.836, 19.349], [8.008, 5.686, 23.099], [4.508, 5.686, 23.099], [9.706, 8.541, 19.891], [9.758, 6.835, 23.52], [6.257, 9.64, 23.452], [6.221, 6.536, 13.963], [2.756, 4.394, 23.474], [6.26, 3.018, 22.006], [0.781, 8.574, 17.891], [8.036, 8.518, 17.915], [2.699, 8.579, 19.829], [1.008, 5.685, 23.098], [6.315, 8.547, 19.902], [4.507, 4.426, 21.52], [1.01, 0.429, 23.088], [9.834, 3.276, 19.651], [6.34, 3.28, 19.869], [9.861, 2.122, 15.648], [1.008, 4.427, 21.518], [6.258, 4.394, 23.473], [8.009, 4.428, 21.519], [5.692, 6.39, 16.567], [1.009, 1.904, 21.709], [9.762, 9.638, 23.453], [2.757, 6.835, 23.518], [8.119, 6.018, 17.782], [4.509, 7.149, 21.703], [1.008, 7.149, 21.701], [9.759, 8.265, 21.985], [0.642, 7.828, 14.522], [9.831, 5.847, 19.676], [2.761, 3.018, 22.005], [9.76, 1.578, 23.527], [8.008, 7.149, 21.702], [8.011, 1.904, 21.71], [2.692, 3.212, 19.873], [6.062, 1.982, 16.082], [1.0, 4.63, 19.45], [6.262, 1.578, 23.527], [2.76, 9.641, 23.453], [2.774, 5.705, 19.339], [1.342, 3.532, 17.692], [4.504, 9.674, 21.5], [2.629, 7.374, 17.862], [2.31, 8.832, 14.23], [4.168, 6.34, 14.979], [6.11, 5.751, 19.406], [7.545, 5.763, 15.609], [0.602, 5.849, 17.36], [1.014, 0.947, 17.76], [5.726, 5.635, 12.033], [2.945, 8.049, 15.815], [8.036, 3.915, 14.894], [3.48, 7.799, 13.251], [8.501, 7.645, 14.915], [2.373, 2.122, 12.852], [4.614, 8.355, 18.018], [4.723, 0.969, 15.328], [5.572, 9.812, 14.975], [3.031, 2.076, 15.913], [2.972, 5.408, 16.568], [6.794, 8.656, 13.727], [6.552, 3.654, 12.286], [2.032, 7.61, 10.824], [4.005, 4.854, 13.344]]}, "notes_on_the_results": {"known_limit": "Where our DFT code holds a lanthanide's 4f shell in the core, it uses pslibrary's PAW files with an added f projector. That projector was set by agreement with VASP, so a repeat in VASP isn't wholly independent. "}, "run_times": ["melt and quench of 2 cells with the learned potential PET-MAD, 64 runs (166 atoms): 2,088 to 6,981 s each on 4 vCPUs (AMD EPYC, Intel Xeon).", "r²SCAN relaxation in our DFT code, 127 runs (166 atoms): 126 to 1,321 s each on 16 vCPUs (AMD EPYC, Intel Xeon).", "HSE06 single point in our DFT code, 4 runs (166 atoms): 553 to 970 s each on 16 vCPUs (AMD EPYC, Intel Xeon)."]}